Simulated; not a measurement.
{"formula": "IrSbS", "space_group": "Pbca", "property": "point defect", "of": {"defect": "S vacancy"}, "method": {"name": "r²SCAN supercell at one k-point, searched from several starting structures in PBEsol, corrected for its size, and set against HSE06's band edges", "program": "VASP 6.6.1, with our DFT code for the band edges and the permittivity, and pydefect 0.10.1 for the correction", "known_error": "Seven anion vacancies' levels were 0.6 eV from measured ones on average; formation energies were 0.5 eV off for Schottky and Frenkel pairs, nearly all in halides, and a like calculation of neutral oxygen vacancies was 0.8 eV off."}, "notes": ["Charges from +2 to −4 were calculated, in a supercell of 96 atoms whose images lie 12.3 Å apart. There, at one mean-value k-point, away from Γ, VASP relaxed 20 defect structures with PBEsol, and then, with r²SCAN, the best at each charge that the defect held. A relaxation stops, often at its first step in the second functional, once it is predicted to gain under 4 meV more in the first or 8 meV in the second, and that gain is counted. One that runs out of steps may have up to 50 meV left. The size correction (after Kumagai and Oba) uses a static permittivity of 17.3 to 19.3 by axis.", "This method has missed carriers that trap themselves on low-spin Co in its oxides, so it may miss one on Ir here, and a level near a band edge may in truth be deeper.", "The remaining notes are on the crystal's structure and ground state.", "The gap in r²SCAN is typically 20 to 30% too narrow, by our tests."], "caution": "Some of these results are doubtful; see the notes after them.", "values": {"host_band_gap_eV": 2.08, "stable_charges": null, "transition_levels": [{"charges": "0/-1", "above_valence_band_eV": 1.79, "below_conduction_band_eV": 0.29}], "formation_energy_with_fermi_level_at_valence_band_top_eV": {"0": 2.23, "-1": 4.03}, "formation_energy_with_fermi_level_in_mid_gap_eV": 2.23, "growth_for_these_energies": {"favours_the_defect": "most", "chemical_potentials_from_elements_at_0_K_eV": {"S": -1.1}, "in_equilibrium_with": ["elemental Ir", "solid IrSb₂ from the Materials Project"]}, "opposite_growth": {"chemical_potentials_from_elements_at_0_K_eV": {"S": -0.28}, "in_equilibrium_with": ["solid IrSbS₄ from Alexandria"], "adds_to_formation_energy_eV": 0.82}, "unpaired_electrons": {"0": 0, "-1": 1}}, "structure": {"cell": {"a": 6.074, "b": 6.159, "c": 12.189}, "sites": [["Ir", "8c", 0.0102, 0.1755, 0.1202], ["Sb", "8c", 0.118, 0.061, 0.3203], ["S", "8c", 0.1226, 0.6905, 0.5675]], "relaxed_in": "r²SCAN", "starting_structure": "a guess, made by putting other elements into another crystal's structure, and relaxing or resizing it with learned potentials"}, "ground_state": {"method": "r²SCAN", "program": "our DFT code", "energy_above_hull_meV_per_atom": 0, "magnetic_order": "none"}, "notes_on_the_results": {"notes": ["Aligned by the mean electrostatic potential, HSE06's valence-band top lies 0.47 eV below r²SCAN's, and its conduction-band bottom 0.20 eV above r²SCAN's, whose gap is 1.42 eV with the supercell's settings. These values leave out spin–orbit coupling, which hardly changes the ground state's gap. Unless it is said below, a deep level stays put while those edges move, so its depth changes by that edge's shift.", "At a charge of −1 the electron has a wide orbital made of the band's own states, so that electron's energy is counted from the conduction-band bottom, and moves with it from r²SCAN to HSE06. It isn't clear whether one of its orbitals shifts with a band edge from r²SCAN to HSE06, which leaves its donor level (between 1.63 and 2.08 eV below the conduction-band bottom) unsettled.", "At a charge of 0, its 3 nearest Ir (at first 2.43 to 2.46 Å away) move about 0.05 Å outwards, and its nearest Sb (at first 2.52 Å away) moves about 0.4 Å inwards. At a charge of −1, with one unpaired electron and 52% of the atoms' spin on three Ir and one Sb, its 3 nearest Ir (at first 2.43 to 2.46 Å away) move about 0.05 Å outwards, and its nearest Sb (at first 2.52 Å away) moves about 0.35 Å inwards.", "At a charge of +2 it or the atoms near it can rearrange, but the best such structure that was found seems to miss being stable by 0.14 eV (which isn't settled) where it comes nearest: its 3 nearest Ir (at first 2.43 to 2.46 Å away) move about 0.1 Å outwards, and its nearest Sb (at first 2.52 Å away) moves about 0.15 Å outwards.", "The following capture's numbers are only for information, and aren't settled, since a carrier has a wide orbital, which so small a cell confines. At a charge of −1 the defect can capture a hole from the valence-band top, which frees 1.79 eV. The atoms then move, by 1.4 amu^½ Å in mass-weighted distance, and give 0.07 eV to phonons, so the emission peaks at 1.72 eV. Of that relaxation, 0.02 eV is the correction for the cell's size, mostly for the ions' polarisation beyond it. The motion and its forces are only those within the cell. They relax too little within the cell for the phonons' energy to be told from noise, but by a classical estimate the band is 0.14 eV wide at half its height at 300 K. As it came, that energy is 23 meV, for a Huang–Rhys factor of 2.9, which is only for information. The two states' parabolas cross 10.7 eV up, which is the classical barrier to capture without light. Any error in HSE06's gap passes into these energies.", "This method gives each carrier all of its band edge's move from r²SCAN to HSE06, or none of it, though a carrier may really take a part. Carriers in a wide orbital are given all of it, which raises the calculated state by 0.9 eV at a charge of +2, 0.5 eV at +1, 0.2 eV at −1 and 0.6 eV at −3, and may be too much. So the energy at a charge of +2, +1 or −3 turns on that, and isn't settled. That leaves the list of stable charges unsettled.", "These further numbers aren't settled. A state at a charge of −2 isn't counted, since a carrier is too loosely held for this method to be trusted on its energy. If it is counted, then by r²SCAN's own states, at +2, +1, 0, −1, −2 and −3, (−1/−2) lies 0.03 eV below the conduction-band bottom. A carrier in a wide orbital is counted from its band edge there, and moves with it from r²SCAN to HSE06. The energy of so spread an electron depends on the cell. At its one k-point, the perfect crystal's lowest empty level lies 0.09 eV above the conduction-band bottom.", "These numbers aren't settled, and are only for information. The charges that came out stable are 0 and −1. With the Fermi level at the valence-band top, the formation energy came out at 2.38 eV at a charge of +2, 2.25 eV at +1 and 8.30 eV at −3.", "Another form of this crystal is 4 meV per atom lower, so this one may be unstable to a distortion that this supercell can't hold."]}, "run_times": {"this_property": ["Our DFT code, r²SCAN single point (24 atoms, 24 k-points): 16 s on 4 vCPUs (AMD EPYC).", "Our DFT code, HSE06 single point with band energies (24 atoms, 75 k-points, bands at 6 k-points): 7.0 min on 32 vCPUs (AMD EPYC).", "Our DFT code, r²SCAN single point with band energies (24 atoms, 75 k-points, bands at 4 k-points): 9 s on 16 vCPUs (AMD EPYC).", "Our DFT code, r²SCAN DFPT Γ-point phonons, permittivity and Born charges with their ground state (24 atoms, 48 k-points, further k-points of its own for the field's response): 2.7 min on 16 vCPUs (AMD EPYC).", "pydefect, finite-size charge corrections, 24 runs: 2 to 3 s each on 4 vCPUs, summing to 57 s.", "Its runs, timed or not, include those on the perfect crystal, and any on an element, but not those behind its hull of competing phases."]}}